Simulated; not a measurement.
{"conductor": "HfN (rock salt)", "boundary": "Σ21 (4-21)[11-2] symmetric tilt boundary", "disorientation_deg": 44.4, "series": ["The resistance of grain boundaries in HfN (rock salt): symmetric tilt about [11-2]", "The resistance of the Σ21 (4-21)[11-2] symmetric tilt boundary in cubic conductors"], "method": "Landauer transmission at zero bias between two semi-infinite perfect crystals, from plane-wave PAW DFT in our DFT code, in r²SCAN, PBEsol and LAK (the meta-GGA of Lebeda, Aschebrock and Kümmel), all on one structure. The junction's potential comes from a slab of 192 atoms, with about 15 Å or more of each crystal, k-points that span 57 Å or more, Fermi–Dirac occupations at 300 K and no search for lower electronic states. Each crystal's potential comes from a bulk run of its own. The plane waves fade out smoothly around 510 eV in r²SCAN, 480 eV in PBEsol and 570 eV in LAK. The conductance per area, G, is averaged over the electrons' energies at 300 K, with the atoms at rest, and is summed over 341 inequivalent k-points in r²SCAN, which the program refined. With G₁ and G₂ the perfect crystals' ballistic conductances, the specific resistance is 1/G − (1/G₁ + 1/G₂)/2, a formula that takes the arriving electrons' directions to be randomised. 1 fΩ m² is 10⁻¹⁵ Ω m². In r²SCAN, PBEsol and LAK we left out the program's second self-consistent run, at 300 K and on refined k-points.", "structure_found_by": "The clean boundary is flat, ordered and at 0 K. 1,845 trials on interatomic potentials, ranked by the learned potential PET-MAD, proposed its forms, at the crystal's own composition. r²SCAN relaxed the best in a periodic bicrystal, whose boundaries are about 13 Å apart, and this is the lowest that ended soundly, or the simplest that ties with it. It was then set between two perfect crystals at r²SCAN's lattice, which were held at the offset of that bicrystal's grains, and r²SCAN relaxed the 18 Å between them again, in a slab with about 7 Å or more of each.", "tests": "On 15 ordered grain boundaries in 11 conductors, 25 Å of each crystal in the slab changed the resistance by at most 0.5%. Relaxing a region about 10 Å thicker around each of those boundaries changed its resistance by at most 2%. As a second code, SIESTA with TBtrans repeated 200 of our smaller ordered boundaries in PBEsol, on the same structures and by the same formula. Of those, 95 had a guest, and 183 were drawn at random. It gave no result on 2 more. Our DFT code's whole resistance differed from SIESTA's by a median 1.3%, and by at most 20%.", "lab_check": "We found no usable measurement of the resistance of a boundary or fault in such a compound. On elemental metals' clean boundaries this method missed its lab check, as in earlier studies, since real polycrystals resisted up to several times as much.", "doubts": ["Some of these results are doubtful; see the notes after them."], "results": {"r²SCAN": {"specific_resistance_fOhm_m2": 1.7, "conductance_per_fOhm_m2": 0.3879, "perfect_crystal's_ballistic_conductance_per_fOhm_m2": 1.14, "percent_of_channels_reflected": 65.9, "program's_estimate_of_the_k_sum's_error_in_the_conductance_percent": 0.7}, "PBEsol": {"specific_resistance_fOhm_m2": 1.63, "conductance_per_fOhm_m2": 0.3989, "perfect_crystal's_ballistic_conductance_per_fOhm_m2": 1.14, "percent_of_channels_reflected": 65.1, "program's_estimate_of_the_k_sum's_error_in_the_conductance_percent": 0.7}, "LAK": {"specific_resistance_fOhm_m2": 1.71, "conductance_per_fOhm_m2": 0.386, "perfect_crystal's_ballistic_conductance_per_fOhm_m2": 1.13, "percent_of_channels_reflected": 65.9, "program's_estimate_of_the_k_sum's_error_in_the_conductance_percent": 0.7}, "PBEsol+SOC": {"no_result": "It ran out of memory."}}, "range_across_methods_as_percent_of_their_mean": 4.4, "resistivity_that_one_such_boundary_across_a_line_every_10_nm_would_add_uOhm_cm": {"r²SCAN": 17.0, "PBEsol": 16.3, "LAK": 17.1}, "copper_calculated_likewise": {"boundary": "Σ5 (210)[001] symmetric tilt boundary", "specific_resistance_fOhm_m2": {"r²SCAN": 0.142, "PBEsol": 0.14, "LAK": 0.146}, "this_boundary's_over_that": {"r²SCAN": 12, "PBEsol": 12, "LAK": 12}}, "the_boundary": {"about": "In r²SCAN, for the clean boundary in the periodic bicrystal. A bond joins unlike atoms within 2.83 Å. An atom is disturbed if its neighbours lie, as a root mean square, over a tenth of the shortest bond from their places in either grain.", "lattice_constants_A": [4.525, 4.525, 4.525], "energy_J_m2": 1.758, "excess_volume_A3_per_A2": 0.65, "repeat's_area_A2": 46.9, "the_boundary's_plane_is": "a glide plane", "disturbed_atoms_per_nm2": 51.1, "net_bonds_missing_per_nm2": 21.3, "shortest_distances_A": {"bicrystal": {"Hf–Hf": 2.93, "Hf–N": 2.12, "N–N": 2.93}, "bulk": {"Hf–Hf": 3.2, "Hf–N": 2.26, "N–N": 3.2}}}, "its_electrons": {"method": "r²SCAN", "percent_reflected_at_0.15_eV_below_the_Fermi_level_at_it_and_0.15_eV_above": [67, 66, 65], "least_and_most_Bader_charge_e": {"between_the_crystals": {"N": [-2.03, -1.81], "Hf": [1.41, 2.21]}, "in_the_lower_crystal": {"N": -2.03, "Hf": 2.03}}}, "structure": {"repeat_in_the_plane_A": [[5.5424, 0.0, 0.0], [0.0, 8.4661, 0.0]], "lower_crystal": {"fills_the_heights_below_A": 3.29, "vectors_A": [[-5.5424, 0.0, 0.0], [0.0, -8.4661, 0.0], [0.9237, -3.0236, 0.4938]], "atoms_A": [["Hf", 0.924, 2.117, 4.524], ["N", 0.924, 5.745, 6.005]]}, "atoms_between_A": [["N", 1.849, 3.931, 3.528], ["Hf", 4.626, 8.167, 3.544], ["N", 2.77, 0.899, 4.025], ["Hf", 0.004, 5.138, 4.029], ["N", 3.701, 6.351, 4.525], ["Hf", 0.936, 2.126, 4.535], ["N", 4.623, 3.327, 5.026], ["Hf", 1.844, 7.547, 5.019], ["N", 0.003, 0.299, 5.496], ["Hf", 2.771, 4.532, 5.507], ["N", 0.94, 5.749, 6.025], ["Hf", 3.703, 1.508, 5.996], ["N", 1.85, 2.723, 6.498], ["Hf", 4.63, 6.945, 6.497], ["N", 2.776, 8.165, 6.974], ["Hf", 0.001, 3.951, 6.989], ["Hf", 0.917, 0.9, 7.45], ["N", 3.714, 5.136, 7.528], ["N", 4.633, 2.133, 7.98], ["Hf", 1.89, 6.358, 8.016], ["N", 0.004, 7.534, 8.461], ["Hf", 2.761, 3.309, 8.472], ["Hf", 3.69, 0.305, 8.944], ["N", 0.97, 4.557, 9.056], ["N", 1.877, 1.551, 9.44], ["Hf", 4.654, 5.723, 9.577], ["N", 2.812, 6.928, 9.955], ["Hf", 0.014, 2.718, 10.014], ["Hf", 0.978, 8.235, 10.357], ["N", 3.679, 3.889, 10.374], ["N", 4.641, 0.985, 10.844], ["Hf", 1.831, 5.164, 11.056], ["N", 0.103, 6.373, 11.565], ["Hf", 2.926, 2.207, 11.656], ["Hf", 3.896, 7.641, 11.767], ["N", 1.073, 3.281, 11.776], ["N", 3.844, 3.281, 13.232], ["Hf", 1.125, 7.641, 13.241], ["Hf", 0.155, 2.207, 13.353], ["N", 2.874, 6.373, 13.444], ["Hf", 4.602, 5.164, 13.952], ["N", 1.87, 0.985, 14.164], ["N", 0.908, 3.889, 14.634], ["Hf", 3.749, 8.235, 14.652], ["Hf", 2.786, 2.718, 14.995], ["N", 0.041, 6.928, 15.054], ["Hf", 1.883, 5.723, 15.431], ["N", 4.649, 1.551, 15.568], ["N", 3.741, 4.557, 15.953], ["Hf", 0.919, 0.305, 16.064], ["Hf", 5.532, 3.309, 16.536], ["N", 2.775, 7.534, 16.547], ["Hf", 4.661, 6.358, 16.992], ["N", 1.862, 2.133, 17.028], ["N", 0.943, 5.136, 17.481], ["Hf", 3.688, 0.9, 17.559], ["Hf", 2.772, 3.951, 18.02], ["N", 0.005, 8.165, 18.034], ["Hf", 1.858, 6.945, 18.511], ["N", 4.621, 2.723, 18.51], ["N", 3.712, 5.749, 18.983], ["Hf", 0.932, 1.508, 19.013], ["N", 2.774, 0.299, 19.512], ["Hf", -0.001, 4.532, 19.501], ["N", 1.852, 3.327, 19.982], ["Hf", 4.615, 7.547, 19.989], ["N", 0.93, 6.351, 20.484], ["Hf", 3.707, 2.126, 20.474], ["N", -0.001, 0.899, 20.983], ["Hf", 2.775, 5.138, 20.979], ["N", 4.62, 3.931, 21.481], ["Hf", 1.855, 8.167, 21.465]], "upper_crystal": {"fills_the_heights_above_A": 21.719, "vectors_A": [[5.5424, 0.0, 0.0], [0.0, 8.4661, 0.0], [-0.9237, 3.0236, 0.4938]], "atoms_A": [["Hf", 4.619, 6.35, 17.028], ["N", 4.619, 2.721, 18.509]]}}, "notes_on_the_results": {"doubts": ["In the transmission's longer slab r²SCAN leaves a force of 0.23 eV/Å on a relaxed atom."]}, "run_times": ["r²SCAN relaxation between two leads, in our DFT code (128 atoms): 23 s on one H100.", "r²SCAN transmission in our DFT code (192 atoms): 179 s on one H100.", "PBEsol transmission in our DFT code (192 atoms): 126 s on one H100.", "LAK transmission in our DFT code (192 atoms): 177 s on one H100.", "transmission in our DFT code, with no result as it ran out of memory, 2 runs: 45 to 53 s each on one H100.", "PBEsol+SOC transmission in our DFT code, in which at least one calculation stopped for want of memory, 2 runs: 2 to 3 s each on 32 vCPUs (AMD EPYC)."]}